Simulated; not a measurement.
{"subject": "Segregation of Ga to the coincidence interface of Mo(110) with O-terminated α-quartz SiO2(0001)", "series": ["Guests at the coincidence interface of Mo(110) with O-terminated α-quartz SiO2(0001), in which the guest changes", "Ga at the interfaces of Mo (bcc), in which the other material or the faces that meet changes"], "method": "Plane-wave PAW r²SCAN, at a cutoff of 540 eV, with no spin–orbit coupling, zero-point energy or entropy. The periodic cell has 203 sites and one guest for every 1.19 nm² of the interface, 9.5 Å from its images. Its size is fixed, and its second interface, whose atoms are held, is 12.6 Å away across the Mo. The learned potential PET-MAD proposed forms at the interface from 48 starts. r²SCAN relaxed 8 of those forms, mostly the likeliest to be lowest. The perfect crystal, in a cell of 128 sites, was searched likewise. The starts had the guest both on sites and in holes, and an atom that it replaces goes to the perfect crystal. A guest beside a vacancy wasn't tried, and a large one may lie lower there. Nor was it tried on the sites of the SiO2 or inside that, where it may lie lower. Relaxations ran to 0.015 eV/Å, looser than the program's default, on 3 k-points with a Gaussian smearing of 0.25 eV. Each energy is a single point on 20 k-points, at a smearing of 0.15 eV, with a search for lower electronic states, extrapolated to no smearing. In those the program solves a few k-points and interpolates to the rest, which isn't its default, and the search's trials take a coarser mesh. The other cells' meshes are about as dense. The other methods are such single points on r²SCAN's lowest structures, scaled to their own volume of Mo: PBEsol (510 eV, lengths × 0.9932) and RPBE (510 eV, lengths × 1.008). Neighbours are an element's atoms up to 1.25 times as far as its nearest. A segregation energy is a form's energy less that of the guest's lowest form in the perfect crystal, so a negative one means that the interface binds it. Whether the guest would dissolve or precipitate isn't tested.", "known_errors": "In our tests on 6 cases at interfaces, twice the area moved the lowest segregation energy by 0.04 eV on average (8% of the mean size, and at most 0.11 eV), and the change in the work of separation by 0.07 eV on average (8% of the mean size, and at most 0.18 eV). Harder searches on other potentials found a form over 0.05 eV lower, in the bulk or at the interface, in none of 20 random cases, and on the faces in 4 of 20. None of those tests had a compound wire or SiO2. ", "lab_check": "Too few measurements could be compared to pass or fail our segregation energies at interfaces. Against the only one, a loosely measured enthalpy at Al's interface with Al₂O₃, r²SCAN bound the guest too weakly, by 57% of the measured size.", "clean_interface": {"method": "r²SCAN", "surface_cells_of_wire_and_partner": [17, 6], "angle_between_their_shortest_lattice_vectors_deg": 4.7, "wire_strain_percent": 0, "partner_principal_strains_percent": [-0.9, -4.3], "wire_thickness_A": 12.6, "partner_thickness_A": 11.2, "wire_atoms_in_a_full_layer": 17, "wire_atoms_added_at_the_interface": -1, "wires_outer_layers": [{"atoms": 16, "spacing_from_the_partners_first_layer_A": 1.59}], "pairs_across_the_interface": {"Mo-O": {"shortest_A": 2.06, "within_2.64_A": {"pairs_per_nm2": 23.5, "mean_A": 2.2}}, "Mo-Si": {"shortest_A": 2.78, "within_3.18_A": {"pairs_per_nm2": 8.4, "mean_A": 3.01}}}, "parted_face": "The faces keep the interface's own arrangement or number of atoms, so they aren't both perfect.", "work_of_adhesion_against_a_perfect_face_J_m2": 6.02, "work_of_parting_one_layer_within_the_wire_J_m2": 5.9, "bonds_that_the_partners_bare_face_formed_A": {"O-O": [1.44, 1.45, 1.61, 1.62]}, "partner": "Every layer of it has distorted, by 0.21 to 0.85 Å.", "found_by": "learned potentials' searches over translations and the number of the wire's atoms, with the lowest forms relaxed in r²SCAN. The orientation and termination were chosen, and the interface was kept sharp."}, "in_the_perfect_crystal": [{"form": "in place of Mo", "r²SCAN": {"site_without_the_guest": {"neighbours": "14 Mo at a mean 2.91 Å", "Voronoi_volume_A3": 15.6}, "guest_to_neighbours_A": {"Mo": [2.76, 2.76, 2.76, 2.76, 2.76, 2.76, 2.76, 2.76, 3.11, 3.11, 3.11, 3.11, 3.11, 3.11]}, "guest_Voronoi_volume_A3": 15.9, "largest_move_of_the_host_A": 0.04, "guest_Bader_charge_e": -0.21}}], "at_the_interface": [{"form": "interstitial, 1.0 Å from the plane", "such_places_per_nm2": 0.84, "r²SCAN": {"nearest_site_of_the_clean_cell_A": 2.43, "guest_to_neighbours_A": {"Mo": [2.59, 2.6, 2.72, 2.73, 2.83, 2.85, 2.95, 2.96, 2.97, 3.0], "O": [3.26, 3.28, 3.29, 3.29, 3.3, 3.38, 3.42]}, "guest_Voronoi_volume_A3": 16.8, "largest_move_of_the_host_A": 0.2, "guest_Bader_charge_e": -0.18, "segregation_energy_eV": -0.71}}, {"form": "in place of Mo, 0.9 Å from the plane", "such_places_per_nm2": 0.84, "r²SCAN": {"site_without_the_guest": {"neighbours": "1 O at a mean 2.12 Å and 10 Mo at a mean 2.86 Å", "Voronoi_volume_A3": 15.0}, "guest_to_neighbours_A": {"O": [2.01], "Mo": [2.6, 2.62, 2.71, 2.73, 2.83, 2.88, 3.03, 3.09, 3.11, 3.2]}, "guest_Voronoi_volume_A3": 15.0, "largest_move_of_the_host_A": 0.17, "guest_Bader_charge_e": 0.21, "segregation_energy_eV": -0.43}}, {"form": "in place of Mo, 0.9 Å from the plane", "such_places_per_nm2": 0.84, "r²SCAN": {"site_without_the_guest": {"neighbours": "1 O at a mean 2.13 Å and 10 Mo at a mean 2.84 Å", "Voronoi_volume_A3": 14.9}, "guest_to_neighbours_A": {"O": [2.03], "Mo": [2.62, 2.63, 2.69, 2.73, 2.85, 2.86, 2.99, 3.06, 3.1, 3.15]}, "guest_Voronoi_volume_A3": 15.0, "largest_move_of_the_host_A": 0.14, "guest_Bader_charge_e": 0.19, "segregation_energy_eV": -0.37}}, {"form": "in place of Mo, 0.9 Å from the plane", "such_places_per_nm2": 0.84, "r²SCAN": {"site_without_the_guest": {"neighbours": "1 O at a mean 2.09 Å and 10 Mo at a mean 2.84 Å", "Voronoi_volume_A3": 15.6}, "guest_to_neighbours_A": {"O": [2.05], "Mo": [2.62, 2.66, 2.66, 2.71, 2.94, 3.01, 3.02, 3.05, 3.06, 3.09]}, "guest_Voronoi_volume_A3": 16.3, "largest_move_of_the_host_A": 0.11, "guest_Bader_charge_e": 0.15, "segregation_energy_eV": -0.34}}, {"form": "in place of Mo, 0.9 Å from the plane", "such_places_per_nm2": 0.84, "r²SCAN": {"site_without_the_guest": {"neighbours": "2 O at a mean 2.13 Å, 8 Mo at a mean 2.81 Å and 1 Si at a mean 2.78 Å", "Voronoi_volume_A3": 14.8}, "guest_to_neighbours_A": {"O": [1.89], "Mo": [2.55, 2.61, 2.74, 2.78, 2.85, 2.91, 2.95, 3.12]}, "guest_Voronoi_volume_A3": 15.3, "largest_move_of_the_host_A": 0.5, "guest_Bader_charge_e": 0.3, "segregation_energy_eV": -0.32}}, {"form": "in place of Mo, 0.9 Å from the plane", "such_places_per_nm2": 0.84, "r²SCAN": {"site_without_the_guest": {"neighbours": "1 O at a mean 2.09 Å and 10 Mo at a mean 2.84 Å", "Voronoi_volume_A3": 15.4}, "guest_to_neighbours_A": {"O": [2.04], "Mo": [2.63, 2.67, 2.68, 2.71, 2.93, 3.0, 3.03, 3.04, 3.05, 3.1]}, "guest_Voronoi_volume_A3": 16.1, "largest_move_of_the_host_A": 0.11, "guest_Bader_charge_e": 0.16, "segregation_energy_eV": -0.28}}, {"form": "in place of Mo, 2.9 Å from the plane (the roomiest site)", "such_places_per_nm2": 0.84, "r²SCAN": {"site_without_the_guest": {"neighbours": "13 Mo at a mean 2.93 Å", "Voronoi_volume_A3": 17.5}, "guest_to_neighbours_A": {"Mo": [2.71, 2.73, 2.74, 2.78, 2.78, 2.82, 2.94, 2.95, 3.0, 3.2, 3.22, 3.25, 3.26]}, "guest_Voronoi_volume_A3": 18.2, "largest_move_of_the_host_A": 0.16, "guest_Bader_charge_e": -0.17, "segregation_energy_eV": 0.01}}, {"form": "in place of Mo, 0.7 Å from the plane (the tightest site)", "such_places_per_nm2": 0.84, "r²SCAN": {"site_without_the_guest": {"neighbours": "3 O at a mean 2.34 Å, 7 Mo at a mean 2.78 Å and 1 Si at a mean 2.90 Å", "Voronoi_volume_A3": 14.2}, "guest_to_neighbours_A": {"O": [2.12], "Mo": [2.6, 2.65, 2.67, 2.71, 2.79, 2.98, 2.98, 3.03, 3.05]}, "guest_Voronoi_volume_A3": 15.1, "largest_move_of_the_host_A": 0.58, "guest_Bader_charge_e": 0.19, "segregation_energy_eV": 0.16}}], "lowest_form": {"segregation_energy_eV": {"r²SCAN": -0.71, "PBEsol": -0.84, "RPBE": -0.51}, "agreement": "The methods agree on the sign. In r²SCAN, PBEsol and RPBE the interface binds the guest. They span 0.33 eV, or 39% of the largest."}, "cohesion": {"method": "The cell is parted between its two materials by 13 Å of vacuum, with a dipole correction, and relaxed. The change in the work of separation is the guest's energy on the faces less that in its lowest form at the interface (Rice and Wang's measure), so a positive one strengthens it and a negative one embrittles it. This is ideal brittle parting, with no plasticity, and it matters only as far as the guest gathers there. r²SCAN relaxed 1 of the potential's forms on the faces. The two materials stay joined at the cell's second interface.", "lab_check": "This sort missed its lab check, of the sign of a guest's effect on adhesion. With the guest in the lowest form that counted on either face, r²SCAN (in some cases r²SCAN+rVV10) had the right sign in 12 of 13 cases where it lowers a measured adhesion, and in 6 of 11 where it raises one (3 of 11 before we found values on oxides' faces unsound, and stopped counting them). With the guest kept on the wire's face those were 9 of 13 and 9 of 11. Most of the measurements are loose, and a bare face can be far more reactive than a real one.", "doubts": ["The bare oxygen-rich face is far more reactive than a real one, and the lowest way of pairing its oxygens wasn't searched for.", "Some of these results are doubtful; see the notes after them."], "with_the_guest_on_the_face_of_the_wire": {"form": "added, 0.2 Å beyond the outermost plane of the face of Mo", "r²SCAN": {"guest_to_neighbours_A": {"Mo": [2.79, 2.79, 2.79, 2.79, 2.84, 2.85, 3.08, 3.08, 3.19, 3.19]}, "largest_move_of_the_host_A": 0.13, "guest_Bader_charge_e": -0.27, "change_in_work_function_eV": 0.09, "segregation_energy_eV": -2.79}, "change_in_work_of_separation_eV_per_guest": {"r²SCAN": -2.08, "PBEsol": -1.94, "RPBE": -2.09}, "at_this_coverage": {"r²SCAN": {"J_m2": -0.28, "percent_of_the_clean_work": -4.6}}, "agreement": "The methods agree on the sign. In r²SCAN, PBEsol and RPBE it lowers the work of this parting, which may not be the easiest. They span 0.15 eV, or 7% of the largest."}, "with_the_guest_on_the_face_of_the_other_material": "No value is given. That parting may be the easier one.", "notes_on_the_results": {"doubts": ["In r²SCAN, PBEsol and RPBE, on the faces, the cell without the guest is magnetic, and the guest can change its moments.", "The clean Mo parts more easily within itself, so this isn't where the joint would break, and its own atoms may also gain by staying on the other face.", "So its faces are metastable, and the value of a guest that disturbs them is unsure by up to about 4.3 eV."]}}, "structure": {"about": "The lowest form at the interface, relaxed in r²SCAN, in Å, from the guest outwards. The interface is normal to z.", "cell": [[-5.457, 7.718, 0.0], [-11.824, -5.145, 0.0], [0.071, -0.825, 23.797]], "atoms": "Ga 0.00 0.00 0.00; Mo 0.94 1.32 -2.02; Mo -0.92 -1.35 -2.03; Mo 0.97 -2.54 0.14; Mo -0.94 2.55 0.18; Mo 2.81 0.01 0.34; Mo -2.83 -0.04 0.33; Mo 1.62 2.44 0.38; Mo -1.60 -2.47 0.33; Mo -1.82 1.24 -1.98; Mo 1.84 -1.28 -2.00; O 2.27 1.15 2.03; O -2.29 1.63 1.68; O -2.32 -1.23 1.99; O 0.03 -2.61 2.01; O 2.32 -1.65 1.68; O -0.03 2.68 2.07; O -0.52 0.41 3.36; Si -1.13 1.81 2.88; Si 1.32 -2.24 2.90; Mo 0.01 -0.02 -4.25; Mo 3.61 1.29 -1.98; Mo -3.59 -1.35 -2.00; Mo 0.01 3.84 -2.02; Mo 0.01 -3.88 -2.02; Mo -3.66 2.55 0.24; Mo 3.67 -2.58 0.25; O 0.96 -1.42 4.24; Si -0.04 -0.25 4.75; Si -3.05 -2.42 2.82; Si 3.15 2.25 2.86; Mo -0.91 2.55 -4.24; Mo -2.73 -0.02 -4.22; Mo 2.75 -0.03 -4.22; Mo 0.93 -2.59 -4.23; Mo 0.92 4.98 0.04; O 3.47 3.32 1.65; Mo -0.91 -5.00 0.04; O -3.40 -3.44 1.57; Mo -4.53 1.27 -1.95; Mo -2.72 3.84 -1.98; Mo 4.54 -1.31 -1.93; Mo 2.76 3.85 -1.97; Mo -2.74 -3.90 -1.98; O -1.75 2.39 4.25; Mo 4.58 2.50 0.08; Mo -4.56 -2.57 0.06; Mo 1.83 2.56 -4.22; Mo -1.81 -2.60 -4.23; O -2.03 -3.14 3.82; Mo -5.35 -0.19 0.16; O 2.20 -3.47 3.45; Mo 5.36 0.13 0.22; O 2.29 2.93 4.02; O 0.78 0.76 5.71; O -1.29 -0.77 5.63; O -4.68 0.62 3.60; O 4.47 1.62 3.56; O -5.18 2.43 1.77; O 5.21 -2.39 1.76; O -4.33 -1.96 3.69; Mo -3.63 2.55 -4.20; Mo 3.64 -2.60 -4.21; O 4.95 -0.92 3.93; Mo 3.66 5.27 0.34; Mo -3.68 -5.34 0.35; O 3.34 0.33 5.57; Si -2.77 3.51 4.79; Si -5.85 1.34 2.76; Mo 0.92 1.25 -6.43; Si 4.67 0.47 4.69; Si -4.78 -0.68 4.56; Mo -0.91 -1.31 -6.45; Mo 0.91 5.13 -4.21; Si 1.93 4.33 4.74; Mo 4.55 2.54 -4.23; Mo -4.54 -2.59 -4.22; Mo -0.90 -5.17 -4.21; O 1.72 5.46 3.61; Si -1.99 -4.50 4.68; Si 6.01 -1.45 2.83; Mo -1.81 1.27 -6.43; Mo 6.39 1.23 -1.99; Mo -6.38 -1.29 -2.00; Mo 1.84 -1.32 -6.44; O -6.58 0.22 1.82; O 6.62 -0.23 1.92; Mo -5.46 -0.02 -4.22; Mo 5.46 -0.02 -4.22; Si 2.13 0.61 6.59; O 0.58 4.11 5.57; O -1.43 -5.71 3.78; O -3.86 -0.39 5.84; Si -2.47 -0.29 6.63; O -1.09 -4.20 5.97; O -4.05 2.88 5.53; Mo 0.01 3.84 -6.45; Mo 3.63 1.28 -6.44; Mo -3.64 -1.31 -6.43; Mo 0.01 -3.90 -6.43; O 3.48 -3.26 5.85; Mo 3.64 5.13 -4.22; Mo -3.63 -5.18 -4.21; O -2.28 1.22 7.18; Mo -7.28 1.28 -1.94; Mo 7.29 -1.32 -1.95; O 0.87 -2.84 7.14; Si 0.37 -4.27 6.64; O -3.47 -4.93 5.14; O 2.05 -0.61 7.63; Si -0.58 4.34 6.65; Mo -4.55 1.26 -6.44; Mo -2.72 3.84 -6.45; Mo 2.72 3.85 -6.46; Mo -2.73 -3.88 -6.44; Mo 4.57 -1.32 -6.45; O 2.36 1.96 7.45; O 3.11 4.73 5.78; O -6.28 -0.90 5.07; O 5.89 0.80 5.68; O -0.60 3.12 7.70; O -2.58 -1.25 7.92; Mo -0.01 -0.02 -8.65; Si 1.50 -1.94 8.32; Si -1.45 1.93 8.37; O -4.05 -3.23 7.05; Si -4.49 -4.60 6.33; Mo -0.86 2.54 -8.68; Mo -2.70 -0.03 -8.68; O -0.51 0.82 9.04; Mo 2.74 -0.05 -8.68; Mo 0.88 -2.58 -8.70; Mo -6.37 -1.31 -6.45; Mo 6.38 1.25 -6.45; O 4.67 3.09 7.25; Mo -1.79 -2.60 -8.62; Mo 1.80 2.57 -8.66; O 5.13 -2.00 7.47; Si 3.68 2.35 8.30; Si -3.43 -2.54 8.36; O 0.33 -1.63 9.37; Si -7.24 -0.71 6.35; Mo -3.62 2.55 -8.64; O -5.17 2.49 7.93; Mo 3.67 -2.61 -8.71; Mo -7.28 1.26 -6.46; Mo 7.30 -1.32 -6.47; O 2.72 -2.64 9.12; O -6.81 0.55 7.26; O 4.27 1.01 8.95; O -2.36 -3.50 9.08; Mo 4.57 2.52 -8.66; Si -0.07 -0.27 10.15; O -2.39 2.55 9.53; Mo -4.57 -2.59 -8.70; Mo 0.88 5.14 -8.76; Mo 5.44 0.01 -8.65; Mo -5.48 -0.01 -8.70; O 1.62 4.89 9.00; O 7.36 -0.68 7.38; Si -6.06 1.28 8.49; O -5.02 0.32 9.25; Si 6.39 -1.52 8.36; O 3.47 3.33 9.54; O -4.64 -2.21 9.39; Mo -3.62 -5.18 -8.69; Mo 3.67 5.11 -8.75; Mo 1.71 -1.36 -10.76; Mo 0.96 1.20 -10.89; O 1.18 0.34 10.96; Mo -1.77 1.28 -10.82; Mo -6.38 2.56 -8.70; Mo -0.98 -1.29 -10.97; O -1.22 -0.69 11.23; Si 3.04 -3.72 10.27; Si 2.36 4.23 10.27; Mo 3.53 1.23 -10.75; O -1.67 -5.92 9.58; Mo -3.61 -1.23 -10.73; Si 4.94 0.33 10.26; O 6.06 -0.62 9.63; Si -2.21 -4.56 10.26; Si -5.00 -0.91 10.29; Mo 0.03 -3.97 -10.87; Mo -2.70 3.76 -10.73; Mo 2.71 3.67 -10.80; Mo -0.04 3.94 -11.04; Mo -2.67 -3.77 -10.80; Mo -4.56 1.34 -10.75; O 1.54 3.24 11.28; O 4.00 -0.59 11.23; Mo 4.61 -1.27 -11.07; O -3.87 -0.72 11.43; O -1.15 -3.98 11.41; O 1.88 -3.72 11.45; O 4.43 -3.45 11.10; O -3.54 -4.75 11.15; O 5.62 1.40 11.29; Mo 5.29 3.74 -11.01; Mo 6.54 1.28 -10.91; O 3.00 5.32 11.31; O -6.38 -0.97 11.14; Mo 7.19 -1.15 -10.80; Mo -7.29 1.10 -11.04"}, "run_times": ["relaxations with the learned potential PET-MAD, which propose the guest's sites, 3 runs (128 to 203 atoms): 129 to 1,338 s each on 16 vCPUs (AMD EPYC, Intel Xeon).", "r²SCAN relaxation, 4 runs (128 to 129 atoms): 162 to 544 s each on 8 vCPUs (AMD EPYC, Intel Xeon).", "r²SCAN single point, with a search for lower electronic states, in the DFT code, 2 runs (128 to 203 atoms): 38 to 187 s each on one H200.", "r²SCAN single point, with a search for lower electronic states, in the DFT code (128 atoms): 625 s on 16 vCPUs (Intel Xeon 6975P-C).", "PBEsol stresses of the perfect crystal, for its lattice, in the DFT code (1 atoms): 5 s on 16 vCPUs (AMD EPYC).", "PBEsol single point, with a search for lower electronic states, in the DFT code (128 atoms): 704 s on 16 vCPUs (Intel Xeon Platinum 8488C).", "PBEsol single point, with a search for lower electronic states, in the DFT code (128 atoms): 36 s on one H200.", "RPBE stresses of the perfect crystal, for its lattice, in the DFT code (1 atoms): 4 s on 16 vCPUs (AMD EPYC).", "RPBE single point, with a search for lower electronic states, in the DFT code (128 atoms): 363 s on 16 vCPUs (Intel Xeon 6975P-C).", "RPBE single point, with a search for lower electronic states, in the DFT code, 3 runs (128 to 203 atoms): 29 to 124 s each on one H200.", "r²SCAN relaxation, 2 runs (203 atoms): 14 to 48 s each on one H200.", "r²SCAN relaxation, 10 runs (203 to 204 atoms): 230 to 1,485 s each on 16 vCPUs (AMD EPYC, Intel Xeon, Intel Xeon 6975P-C).", "r²SCAN single point, with a search for lower electronic states, in the DFT code, 10 runs (203 to 204 atoms): 54 to 202 s each on one H100.", "r²SCAN relaxation, 3 runs (203 to 204 atoms): 20 to 59 s each on one H100.", "PBEsol single point, with a search for lower electronic states, in the DFT code, 4 runs (203 to 204 atoms): 31 to 116 s each on one H100.", "RPBE single point, with a search for lower electronic states, in the DFT code, 2 runs (204 atoms): 28 to 157 s each on one H100."]}